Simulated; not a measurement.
{"formula": "LiBaPO4", "space_group": "P31c", "property": "spin–orbit splittings at the band edges", "method": {"name": "r²SCAN with spin–orbit coupling", "program": "dft", "known_error": "In our tests on 11 semiconductors with no atom heavier than tellurium, r²SCAN's split-off energies were typically 5% under the measured ones (in Carrier and Wei, arXiv:cond-mat/0403409), while its gaps are usually too narrow, and its spin splittings have had only one test against measurement (Sakano et al., arXiv:1205.3005)."}, "notes": ["The bands, and so the gap, were made self-consistent with spin–orbit coupling, with no atom moved.", "The remaining notes are on the crystal's structure and ground state.", "The gap in r²SCAN is typically 20 to 30% too narrow, by our tests."], "structure": {"cell": {"a": 5.116, "c": 8.692}, "sites": [["Li", "2b", "1/3", "2/3", 0], ["Ba", "2a", 0, 0, 0.1923], ["P", "2b", "1/3", "2/3", 0.3956], ["O", "2b", "1/3", "2/3", 0.2175], ["O", "6c", 0.0519, 0.3757, 0.4505]], "relaxed_in": "r²SCAN", "starting_structure": "a calculated one from the Open Quantum Materials Database"}, "values": {"r²SCAN_gap_without_the_coupling_eV": 5.24, "r²SCAN_gap_with_the_coupling_eV": 5.22, "valence_top_at": "Γ", "conduction_bottom_at": "Γ", "valence_spin_splitting_meV": 0, "valence_spin_splitting_coefficient_α_eV_Å": "under 0.05", "conduction_spin_splitting_meV": 0, "conduction_spin_splitting_coefficient_α_eV_Å": "under 0.05"}, "ground_state": {"method": "r²SCAN", "program": "dft", "energy_above_hull_meV_per_atom": 7, "magnetic_order": "none"}, "notes_on_the_results": {"notes": ["Without the coupling, neither edge is a threefold level that lies clear of the other bands, so no split-off energy is given.", "Spins at the valence edge: the band's two branches lie within 1 meV of each other. Near Γ they have no splitting that is linear in k, or one with a coefficient under 0.05 eV Å.", "Spins at the conduction edge: the band's two branches lie within 1 meV of each other. Near Γ they have no splitting that is linear in k, or one with a coefficient under 0.05 eV Å.", "The remaining notes are on the crystal's structure and ground state.", "The crystal's relaxation began in space group Cc with 14 atoms in the primitive cell, and ended within 0.03 Å of the higher symmetry of space group P31c."]}, "run_times": {"this_property": ["r²SCAN+SOC single point with band energies (14 atoms, 48 k-points, with a search for the band edges over many further k-points): 40 s on 16 vCPUs (AMD EPYC)."]}}